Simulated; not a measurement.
{"formula": "Sr2MoO5", "space_group": "P1", "property": "effective masses", "method": {"name": "r²SCAN without spin–orbit coupling or phonons, as the bare bands' conductivity masses, averaged over each edge's carriers at 300 K", "program": "The DFT code and BoltzTraP2 26.3.1"}, "notes": ["A carrier's mass is the harmonic mean over directions.", "The distance to the next band is the least at one k-point, among the states within 0.1 eV of the edge.", "Values are capped at 50 mₑ. A heavier mass is only rough, and the interpolation's noise can make it far too light.", "Coordinates of k are in the reciprocal axes of the conventional cell.", "The remaining notes are on the crystal's structure and ground state.", "The gap in r²SCAN is typically 20 to 30% too narrow, by our tests."], "caution": "Some of these results are doubtful; see the notes after them.", "values": {"electron_mass_mₑ": 4.6, "electron_masses_by_direction_mₑ": {"along a": 1.8, "at 10° from b": 16, "at 10° from the normal to the ab plane": 40}, "electron_density_of_states_mass_mₑ": 6.9, "effective_density_of_conduction_states_at_300_K_per_cm3": 4.5e+20, "conduction_bottom_at": "Γ", "distance_to_the_next_conduction_band_eV": 0.0, "hole_mass_mₑ": 12, "hole_masses_by_direction_mₑ": {"along a": 4.0, "at 3° from the normal to the ab plane": "over 50", "at 3° from the normal to the ac plane": "over 50"}, "hole_density_of_states_mass_mₑ": 17, "effective_density_of_valence_states_at_300_K_per_cm3": 1.7e+21, "valence_top_at": "zone-boundary point k = (0.5, 0, 0)", "distance_to_the_next_valence_band_eV": 0.0}, "structure": {"cell": {"a": 4.094, "b": 11.025, "c": 11.653, "alpha": 90.01, "beta": 90.03, "gamma": 90.13}, "sites": [["Sr", "1a", 0, 0, 0], ["Sr", "1a", 0.0018, 0.4998, 0.9296], ["Sr", "1a", 0.0087, 0.0083, 0.6485], ["Sr", "1a", 0.4815, 0.2941, 0.5], ["Sr", "1a", 0.4857, 0.2852, 0.1486], ["Sr", "1a", 0.4863, 0.7937, 0.43], ["Sr", "1a", 0.4991, 0.7855, 0.7813], ["Sr", "1a", 0.9906, 0.5084, 0.2809], ["Mo", "1a", 0.4266, 0.7272, 0.0953], ["Mo", "1a", 0.5748, 0.2271, 0.8344], ["Mo", "1a", 0.9138, 0.0664, 0.3347], ["Mo", "1a", 0.9155, 0.5668, 0.5953], ["O", "1a", 0.001, 0.8996, 0.8266], ["O", "1a", 0.0043, 0.2211, 0.8363], ["O", "1a", 0.4843, 0.0722, 0.3364], ["O", "1a", 0.486, 0.5731, 0.5936], ["O", "1a", 0.4944, 0.3943, 0.3265], ["O", "1a", 0.4941, 0.1672, 0.6947], ["O", "1a", 0.4956, 0.1366, 0.9606], ["O", "1a", 0.5008, 0.8846, 0.0755], ["O", "1a", 0.5019, 0.3845, 0.8539], ["O", "1a", 0.5049, 0.6365, 0.9692], ["O", "1a", 0.5056, 0.6674, 0.235], ["O", "1a", 0.507, 0.8942, 0.6032], ["O", "1a", 0.9861, 0.4092, 0.5759], ["O", "1a", 0.9912, 0.3993, 0.1029], ["O", "1a", 0.9888, 0.9092, 0.3545], ["O", "1a", 0.9917, 0.1572, 0.4608], ["O", "1a", 0.9939, 0.6569, 0.4688], ["O", "1a", 0.9969, 0.7211, 0.0933], ["O", "1a", 0.9951, 0.1265, 0.1951], ["O", "1a", 0.9984, 0.6268, 0.7348]], "relaxed_in": "r²SCAN", "starting_structure": "a calculated one from the Alexandria database"}, "ground_state": {"method": "r²SCAN", "program": "dft", "energy_above_hull_meV_per_atom": 69, "magnetic_order": "none"}, "notes_on_the_results": {"notes": ["Holes, whose edge lies at the zone-boundary point k = (0.5, 0, 0): 4.02 mₑ along a, 270 at 3° from the normal to the ab plane and 570 at 3° from the normal to the ac plane, with a harmonic mean of 11.8. Their density-of-states mass, with all bands and valleys, is 16.6 mₑ. At the edge's own wavevector, the next band lies 0.01 eV lower. Among the states within 0.1 eV of the edge, that vertical distance falls to zero."], "on_the_method": {"known_error": "We have no test on bands as narrow as its electrons' and holes', whose masses depend strongly on the functional, and whose real carriers often hop as small polarons."}}, "run_times": {"this_property": ["r²SCAN single point with band energies, 6 runs (32 atoms, 16 k-points): from 12 s (bands at 1 k-point) to 2.2 min (bands at 320 k-points) on 16 vCPUs (AMD EPYC), summing to 8.4 min.", "BoltzTraP2, band interpolation and Boltzmann transport (32 atoms, 20 bands, 574 irreducible k-points): 7 s on 4 vCPUs (AMD EPYC).", "Together these used 2.3 vCPU-hours."]}}